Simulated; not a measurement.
{"formula": "ZrNbCr4", "space_group": "F-43m", "property": "electric field gradients and quadrupole couplings", "method": {"name": "r²SCAN", "program": "dft", "known_error": "In our tests on 74 crystals, 83 quadrupole couplings of various elements lay typically 10% from the measured ones, and within 25% four times in five, though small ones can be far off."}, "notes": ["The gradients are for atoms at rest. Vzz is the tensor's principal value of largest size. A coupling is the size of eQVzz/h, for the isotope's tabulated quadrupole moment Q (Stone, IAEA, INDC(NDS)-0833, 2021).", "The remaining notes are on the crystal's structure and ground state.", "r²SCAN puts the magnetic metals Cr, Fe and Co too low in energy beside many of their compounds, so one that has been made can seem unstable, most of all where that element is among its competing phases."], "values": {"sites": {"Zr": {"Vzz_1e21_V_per_m2": 0.0}, "Nb": {"Vzz_1e21_V_per_m2": 0.0}, "Cr": {"Vzz_1e21_V_per_m2": -1.31, "asymmetry": 0.0, "Vzz_axis": "along ⟨111⟩", "isotope": "53Cr", "quadrupole_coupling_size_MHz": 4.76, "highest_NQR_line_MHz": 2.38}}}, "structure": {"cell": {"a": 7.008}, "sites": [["Zr", "4a", 0, 0, 0], ["Nb", "4c", 0.25, 0.25, 0.25], ["Cr", "16e", 0.6247, 0.6247, 0.6247]], "relaxed_in": "r²SCAN", "starting_structure": "a calculated one from the Alexandria database"}, "ground_state": {"method": "r²SCAN", "program": "dft", "energy_above_hull_meV_per_atom": 156, "magnetic_order": "none"}, "notes_on_the_results": {"notes": ["Among the atoms of Cr, Vzz lies along 4 different directions.", "By Löwdin's projections, Cr's d orbitals hold 5.22 electrons, and dxy + dx²−y² − (dxz + dyz)/2 − dz² is 0.00, with z along the axis of Vzz. These counts move charge from anions to cations, so they compare only between sites with like neighbours, and to about 0.03 electron. A positive imbalance makes Vzz more positive, but uneven p orbitals, which aren't counted, often outweigh it."]}, "run_times": {"this_property": ["r²SCAN single point with electric field gradients, 2 runs (6 atoms): 13 s (13×13×13 k-mesh) and 22 s (17×17×17 k-mesh) on 4 vCPUs (AMD EPYC).", "r²SCAN single point (6 atoms, 1,024 k-points): 9 s on 4 vCPUs (AMD EPYC).", "Together these used 2.9 vCPU-minutes."]}}